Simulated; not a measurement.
{"formula": "Zn2TeSe", "space_group": "Cm", "property": "point defect", "of": {"defect": "Ni on Zn's site", "site": ["Zn", "2a", 0.2363, 0, 0.7482]}, "method": {"name": "HSE06 supercell at one k-point, with the atoms held where r²SCAN+rVV10 left them after a search in PBEsol, and corrected for its size", "program": "VASP 6.6.1, with our DFT code for the band gap and the permittivities, and pydefect 0.10.1 for the correction", "known_error": "Twelve levels of V to Ni in five semiconductors, none an oxide or halide, lay 0.2 eV too near the valence band on average and up to 0.75."}, "notes": ["Charges from +2 to −2 were calculated, in a supercell of 48 atoms whose images lie 11.0 Å apart. There, at one mean-value k-point, away from Γ, VASP relaxed 25 defect structures with PBEsol, and then, with r²SCAN+rVV10, the best at each charge that the defect held. A relaxation stops, often at its first step in the second functional, once it is predicted to gain under 4 meV more in the first or 8 meV in the second, and that gain is counted. One that runs out of steps may have up to 50 meV left. The size correction (after Kumagai and Oba) uses a static permittivity of 9.9 to 10.1 by axis. Of three sites it is on the one that is lowest at a charge of 0, by 0.04 and 0.12 eV in PBEsol. Its other charges were started only there, and on another site its levels may differ. Of the four sites that Zn has, only three were calculated.", "Where Ni has a partly filled d or f shell, its levels are less sure, since its structures and spins come from semilocal functionals, and a hybrid too can misplace such a shell.", "An electron that might trap itself beside it wasn't sought. Only the nearest neighbours are listed, so longer bonds may be left out.", "The remaining notes are on the crystal's structure and ground state.", "The gap in r²SCAN+rVV10 is typically 20 to 30% too narrow, by our tests.", "With spin–orbit coupling a gap in r²SCAN+rVV10 is usually too narrow, so it needn't be nearer the real one than the gap without."], "caution": "Some of these results are doubtful; see the notes after them.", "values": {"host_band_gap_eV": 2.1, "stable_charges": [0, -1], "transition_levels": [{"charges": "0/-1", "above_valence_band_eV": 1.15, "below_conduction_band_eV": 0.95}]}, "structure": {"cell": {"a": 13.736, "b": 4.154, "c": 7.17, "beta": 100.22}, "sites": [["Zn", "2a", 0, 0, 0], ["Zn", "2a", 0.2363, 0, 0.7482], ["Zn", "2a", 0.4827, 0, 0.4668], ["Zn", "2a", 0.7463, 0, 0.2215], ["Te", "2a", 0.4301, 0, 0.8009], ["Te", "2a", 0.6761, 0, 0.54], ["Se", "2a", 0.1819, 0, 0.0543], ["Se", "2a", 0.9276, 0, 0.2906]], "relaxed_in": "r²SCAN+rVV10", "starting_structure": "a calculated one from the Alexandria database"}, "ground_state": {"method": "r²SCAN+rVV10", "program": "our DFT code", "energy_above_hull_meV_per_atom": 18, "magnetic_order": "none"}, "notes_on_the_results": {"notes": ["VASP then ran HSE06 on four of the defect's structures and on the perfect cell, with the atoms held. Those are the states that were stable in r²SCAN or might become so, with any other spin that lay lowest in PBEsol but that neither of the two could hold, and the hybrid hasn't tested any other charge. The valence-band top is the perfect cell's highest level, moved by r²SCAN's step from its k-point to the true top, and the gap of 2.1 eV is HSE06's by our DFT code. These values leave out spin–orbit coupling, which narrows the ground state's gap by 0.17 eV.", "As the Fermi level rises through the gap, the defect's charge goes from 0 to −1. (0/−1) lies 1.15 eV above the valence-band top and 0.95 eV below the conduction-band bottom. No positive state was found to be stable in the gap (though the crossing (+1/0) lies only 0.15 eV inside the valence band).", "Counting from the valence-band top, the study from r²SCAN+rVV10's energies, in the same gap, has (0/−1) at 1.21 eV.", "At a charge of 0, with two unpaired electrons and 85% of the atoms' spin on one Ni, it has 1 Se at 2.39 Å and 3 Te at 2.55 to 2.58 Å, where Zn had 1 Se at 2.44 Å and 3 Te at 2.61 Å. At a charge of −1, with one unpaired electron and 96% of the atoms' spin on one Ni, it has 1 Se at 2.35 Å and 3 Te at 2.53 to 2.57 Å, where Zn had 1 Se at 2.44 Å and 3 Te at 2.61 Å.", "Another form of this crystal is 4 meV per atom lower, so this one may be unstable to a distortion that this supercell can't hold."]}, "run_times": {"this_property": ["Our DFT code, r²SCAN single point, 2 runs (8 atoms): 9 s (60 k-points) and 20 s (192 k-points) on 4 vCPUs (AMD EPYC).", "Our DFT code, r²SCAN single point with band energies, 4 runs (8 atoms): from 11 s (60 k-points, bands at 15 k-points) to 27 s (60 k-points, bands at 108 k-points) on 4 vCPUs (AMD EPYC), summing to 63 s.", "Our DFT code, HSE06 single point with band energies (8 atoms, 64 k-points, bands at 1 k-point): 72 s on 16 vCPUs (AMD EPYC).", "Our DFT code, r²SCAN DFPT Γ-point phonons, permittivity and Born charges with their ground state (8 atoms, 80 k-points, 480-point k-mesh for the density and further k-points of its own for the field's response): 2.2 min on 16 vCPUs (AMD EPYC).", "pydefect, finite-size charge corrections, 25 runs: 1 to 3 s each on 4 vCPUs, summing to 53 s.", "Its runs, timed or not, include those on the perfect crystal, and the semilocal search for the defect's structures."]}}